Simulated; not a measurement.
{"formula": "Ir3Te4Se2", "space_group": "C2/m", "property": "Bader charges", "method": {"name": "r²SCAN, with Bader's analysis of the density", "program": "our DFT code", "known_error": "In our tests on over 100 crystals, our DFT code's and VASP's mean charges of an element differed by 0.01 e in the median, and by about 0.3 e at most, in perchlorates, where our DFT code's match a calculation with all the electrons."}, "notes": ["Sites are numbered by element in the order of the structure's list, and are given only where an element's atoms differ by 0.05 e or more.", "A Bader charge is not an oxidation state: in a salt it's usually smaller, and in an alloy it also counts how the atoms share the space.", "Our own script averages the atoms' charges, and gives any maximum of the density on a bond between two like atoms of a non-metal or metalloid to those atoms.", "Electrons between the atoms, as in an electride, count as an atom's unless the density has a maximum there.", "The values leave out spin–orbit coupling."], "caution": "The crystal's structure or ground state is in some doubt; see the notes after the results.", "structure": {"cell": {"a": 19.446, "b": 3.95, "c": 5.412, "beta": 90.26}, "sites": [["Ir", "2a", 0, 0, 0], ["Ir", "4i", 0.3365, 0, 0.4919], ["Te", "4i", 0.1263, 0, 0.7971], ["Te", "4i", 0.4547, 0, 0.7166], ["Se", "4i", 0.2183, 0, 0.2827]], "relaxed_in": "r²SCAN", "starting_structure": "a calculated one from the Open Quantum Materials Database"}, "values": {"mean_charges_e": {"Ir": -0.21, "Te": 0.24, "Se": -0.18}, "charges_of_unlike_sites_e": {"Ir1": -0.4, "Ir2": -0.11, "Te1": 0.21, "Te2": 0.28}, "mean_basin_volumes_Å3": {"Ir": 19.8, "Te": 25.6, "Se": 22.9}}, "ground_state": {"method": "r²SCAN", "program": "our DFT code", "energy_above_hull_meV_per_atom": 40, "magnetic_order": "none"}, "notes_on_the_results": {"notes": ["The remaining notes are on the crystal's structure and ground state.", "The crystal lies 40 meV per atom above another structure of this formula, one from OQMD in space group C2/m too but with its atoms arranged differently."]}, "run_times": {"this_property": ["Our DFT code, r²SCAN single point with Bader charges (9 atoms, 450 k-points): 25 s on 16 vCPUs (AMD EPYC)."]}}